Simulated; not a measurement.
{"formula": "K8CmO6", "space_group": "R-3", "property": "effective masses", "method": {"name": "r²SCAN without spin–orbit coupling or phonons, as the bare bands' conductivity masses, averaged over each edge's carriers at 300 K", "program": "The DFT code and BoltzTraP2 26.3.1", "known_error": "Our tests don't cover masses that fail their checks, or that are from a gap under 0.1 eV."}, "notes": ["Carrier masses, by BoltzTraP2 on the DFT code's bands in r²SCAN without spin–orbit coupling, whose gap is 0.05 eV. They are averaged over the carriers in all of a band edge's valleys at 300 K, with one relaxation time. Below, k is in the reciprocal axes of the conventional cell. The figures in these notes are only a guide, and aren't given as values.", "In reality an actinide's 5f bands are much changed by spin–orbit coupling and by correlation, which are left out, so the figures for any edge that is made of them are only a rough guide.", "The remaining notes are on the crystal's structure and ground state.", "Nearly all the compounds of Cm from which the hull is built are copies of like elements' compounds, so a missing competing phase is likelier than usual.", "A partly filled 5f shell has several states in r²SCAN, and a calculation can end in one that is up to 0.1 eV per atom above the lowest, with another gap and another ranking of the magnetic orders.", "The ground state's moments on curium are the spins alone, without the orbital moments that spin–orbit coupling brings. The real moments on curium, and their order, may be quite different, or they may vanish.", "r²SCAN puts the filled 5f levels of curium too high and the empty ones too low, so the real gap may be much wider than r²SCAN's, as it was by 1.5 to 2 eV in our tests of three dioxides.", "The ground state's two gaps alone don't show whether spin–orbit coupling has inverted the bands.", "r²SCAN can choose the wrong magnetic order, or give one to a crystal that really has none."], "caution": "Some of these results are doubtful; see the notes after them.", "values": {"electron_mass_mₑ": null, "hole_mass_mₑ": null}, "structure": {"cell": {"a": 7.157, "c": 18.956}, "sites": [["K", "6c", 0, 0, 0.3406], ["K", "18f", 0.0252, 0.3863, 0.8862], ["Cm", "3a", 0, 0, 0], ["O", "18f", 0.0164, 0.2832, 0.0679]], "relaxed_in": "r²SCAN", "starting_structure": "a guess, made by putting other elements into another crystal's structure, with its cell estimated from like compounds, by learned potentials and a fit to DFT's volumes"}, "ground_state": {"method": "r²SCAN", "program": "dft", "energy_above_hull_meV_per_atom": 71, "magnetic_order": "ferromagnetic", "kind_of_order_is_decided_in_this_method": false}, "notes_on_the_results": {"notes": ["Electrons, whose edge lies at the zone-boundary point k = (0, 0, 1.5): 3.22 mₑ in the ab plane and 5.34 along c, with a harmonic mean of 3.71. Their density-of-states mass, that of one band with both spins which would hold as many carriers as all their valleys do, is 2.00 mₑ. At the edge's own wavevector, the next band of its spin lies 2.93 eV higher. Among the states within 0.1 eV of the edge, that vertical distance falls to about 2.10 eV. The other spin's edge lies about 2.07 eV higher.", "Holes, whose edge lies at the zone-boundary point k = (0, 0, 1.5): 9.83 mₑ in the ab plane and 17.6 along c, with a harmonic mean of 11.5. Their density-of-states mass, that of one band with both spins which would hold as many carriers as all their valleys do, is 9.84 mₑ. Two bands of one spin meet at the edge, to within 5 meV. The other spin's edge lies about 0.82 eV lower.", "With a gap under 0.1 eV the masses are unsure, since a slight error in the levels could close it, or change a light mass greatly.", "The remaining notes are on the crystal's structure and ground state.", "The magnetic order is undecided, since the lowest states are too close to rank with confidence. The spins lie 7.2 Å or more apart and hardly couple, so they would be paramagnetic at all but the lowest temperatures."]}, "run_times": {"this_property": ["r²SCAN single point with band energies, 5 runs (15 atoms, 400 k-points, spin-polarised): from 49 s (bands at 40 k-points) to 4.9 min (bands at 320 k-points) on 16 vCPUs (Intel Xeon), summing to 10 min.", "BoltzTraP2, band interpolation and Boltzmann transport (15 atoms, 3 bands, 252 irreducible k-points): 5 s on 4 vCPUs (AMD EPYC).", "Together these used 2.7 vCPU-hours."]}}